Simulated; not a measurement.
{"formula": "Fr3TcO4", "space_group": "Pmn2_1", "property": "electric field gradients and quadrupole couplings", "method": {"name": "r²SCAN+rVV10", "program": "dft", "known_error": "In our tests on 74 crystals, none a known magnet or with a U, 83 quadrupole couplings lay typically 10% from the measured ones, but small ones can be far off, and in four salts with nearly degenerate d orbitals Fe's Mössbauer splittings were mostly 1.6 to 3 times too large."}, "notes": ["The gradients are for atoms at rest. Vzz is the tensor's principal value of largest size. A coupling is the size of eQVzz/h, for the isotope's tabulated quadrupole moment Q (Stone, IAEA, INDC(NDS)-0833, 2021). A site's number counts its element's sites in the structure's order.", "We haven't compared a gradient at Fr1 and Fr2 with measurement, so the known error doesn't cover it.", "The gradients are those of the magnetic state, whose order, uneven filling of the orbitals or slight distortion can give a site a gradient or an asymmetry that the structure's symmetry forbids. Where it makes a site's atoms differ, the largest is given. An NQR line leaves out the hyperfine field of that order, which would split it.", "The values leave out spin–orbit coupling.", "The remaining notes are on the crystal's structure and ground state.", "Nearly all the compounds of Fr from which the hull is built are copies of like elements' compounds, so a missing competing phase is likelier than usual.", "Without a U, the gap in r²SCAN+rVV10 of a compound with moments on an open d shell can be several times too narrow.", "r²SCAN+rVV10 can choose the wrong magnetic order, or give one to a crystal that really has none."], "caution": "Some of these results are doubtful; see the notes after them.", "structure": {"cell": {"a": 8.681, "b": 7.384, "c": 6.851}, "sites": [["Fr", "2a", 0, 0.0938, 0], ["Fr", "4b", 0.2348, 0.3603, 0.4924], ["Tc", "2a", 0, 0.8351, 0.481], ["O", "2a", 0, 0.0816, 0.455], ["O", "2a", 0, 0.735, 0.2347], ["O", "4b", 0.174, 0.7606, 0.6071]], "relaxed_in": "r²SCAN+rVV10", "starting_structure": "a guess, made by putting other elements into another crystal's structure, with its cell estimated from like compounds, by learned potentials and a fit to DFT's volumes"}, "values": {"sites": {"Fr1": {"Vzz_1e21_V_per_m2": 20.2, "asymmetry": 0.49}, "Fr2": {"Vzz_1e21_V_per_m2": -21.8, "asymmetry": 0.98}, "Tc": {"Vzz_1e21_V_per_m2": 1.13, "asymmetry": 0.01, "isotope": "99Tc", "quadrupole_coupling_size_MHz": 3.52, "highest_NQR_line_MHz": 0.586}, "O1": {"Vzz_1e21_V_per_m2": 5.88, "asymmetry": 0.11, "Vzz_axis": "towards a neighbouring Tc", "isotope": "17O", "quadrupole_coupling_size_MHz": 3.64, "highest_NQR_line_MHz": 1.09}, "O2": {"Vzz_1e21_V_per_m2": 6.23, "asymmetry": 0.25, "Vzz_axis": "towards a neighbouring Tc", "isotope": "17O", "quadrupole_coupling_size_MHz": 3.85, "highest_NQR_line_MHz": 1.14}, "O3": {"Vzz_1e21_V_per_m2": 5.56, "asymmetry": 0.11, "Vzz_axis": "towards a neighbouring Tc", "isotope": "17O", "quadrupole_coupling_size_MHz": 3.44, "highest_NQR_line_MHz": 1.03}}}, "ground_state": {"method": "r²SCAN+rVV10", "program": "dft", "energy_above_hull_meV_per_atom": 0, "magnetic_order": "antiferromagnetic"}, "notes_on_the_results": {"notes": ["By Löwdin's projections, O1's p orbital along the axis of Vzz holds 1.53 electrons, and the two across it 1.76 each on average; O2's p orbital along the axis of Vzz holds 1.53 electrons, and the two across it 1.77 each on average; O3's p orbital along the axis of Vzz holds 1.54 electrons, and the two across it 1.76 each on average. These counts move charge from anions to cations, so they compare only between sites with like neighbours, and to about 0.03 electron. In our tests such counts followed large changes of a gradient, but not always those of about 10%.", "Where the asymmetry is near 1, Vzz's sign and axis say little.", "The remaining notes are on the crystal's structure and ground state.", "The crystal's relaxation moved far from the starting structure.", "Started from a learned potential's guess instead, DFT relaxes the crystal into another form, with space group Imm2 and 25.71 Å³ per atom, which is 31 meV per atom lower, and which the energy above the hull doesn't count.", "The ground state's band edges weren't searched for again with spin–orbit coupling, so its gap with that may be too wide."]}, "run_times": {"this_property": ["r²SCAN+rVV10 single point with electric field gradients (32 atoms, 48 k-points, spin-polarised): 3.7 min on 16 vCPUs (Intel Xeon).", "r²SCAN+rVV10 single point (32 atoms, 48 k-points, spin-polarised): 3.7 min on 16 vCPUs (Intel Xeon).", "Together these used 2.0 vCPU-hours."]}}